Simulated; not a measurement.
{"formula": "Li2Pt(OH)6", "space_group": "P-3", "property": "lattice thermal conductivity", "of": {"temperature_K": 600}, "method": {"name": "the phonons' Boltzmann equation with three-phonon, four-phonon and isotope scattering, and wave-like tunnelling between branches, on forces from r²SCAN+rVV10", "program": "The DFT code, phono3py 4.13 and FourPhonon 1.3, with our own scripts for the force constants", "known_error": "In our tests near 300 K, some in PBEsol, crystals that were too anharmonic for this method or had imaginary modes came out at 0.3 to 4 times the measured value."}, "notes": ["The crystal is taken as perfectly ordered, and any mixing of its elements on one kind of site, as in a solid solution, would usually lower the conductivity, and greatly if their masses differ widely.", "Wavevectors q are in the reciprocal axes of the conventional cell.", "The values leave out spin–orbit coupling.", "The remaining notes are on the crystal's structure and ground state.", "In our tests on compounds of Rh, Ir, Pd, Pt or Au with oxygen or a halogen, the gap in r²SCAN+rVV10 was typically 30 to 50% narrower than HSE06's, which may itself be too wide."], "caution": "Some of these results are doubtful; see the notes after them.", "structure": {"cell": {"a": 5.315, "c": 4.45}, "sites": [["Li", "2d", "1/3", "2/3", 0.0447], ["Pt", "1a", 0, 0, 0], ["O", "6g", -0.0073, 0.3168, 0.2423], ["H", "6g", 0.138, 0.7743, 0.5879]], "relaxed_in": "r²SCAN+rVV10", "starting_structure": "a calculated one from the Materials Project"}, "values": {"conductivity_W_per_m_K": null}, "ground_state": {"method": "r²SCAN+rVV10", "program": "dft", "energy_above_hull_meV_per_atom": 0, "magnetic_order": "none"}, "notes_on_the_results": {"notes": ["The conductivity isn't settled, since the calculation gives its phonons a mean width of 38.7% of their frequencies, counting none as over 100%, which is too wide for the method, whose limit is 8%. That width may be the method's error, since the crystal has stiff bonds, with phonons up to 3637 cm⁻¹, and where such bonds swing, as in a molecular ion, this method can overstate four-phonon scattering. Without four-phonon scattering, whose calculated rates are unsure once they are so high, the mean width would be 7.4%. The fitted force constants give no imaginary phonon.", "Much of the heat would pass by tunnelling between modes, which this method overestimates in a crystal of weakly bound layers, chains or molecules. The solution itself came to 1.94 W/(m K), as a mean over directions. That and the figures below may be far off, and count as no values. In our tests, crystals that were too anharmonic mostly came out at 0.4 to 0.9 times their measured conductivities, but CuI at 4 times. The force constants were fitted to the forces in 92 randomly displaced supercells, with Born charges found by perturbation theory with r²SCAN.", "By direction, the solution came to 1.70 W/(m K) in the plane of a and b, and 2.42 along c. The lowest isn't settled, since much of it is tunnelling between modes, which this method overestimates across weakly bound layers or chains.", "The heat capacity is 4.25 MJ/(m³ K). In displacements as large as classical thermal motion's, the cubic forces are 27% of the harmonic ones. The strongest bonds set that figure, which says little of a loosely held atom. Over all the modes, most of which carry little heat, the phonons' widths are on average 38.7% of their frequencies, and would be 7.4% without four-phonon scattering. Four-phonon collisions make 41% of the scattering of those that carry the heat.", "Half of the heat is carried by phonons below 53 cm⁻¹, and nine tenths below 223, in a spectrum that reaches 3637 and whose widest gap runs from 1195 to 3474. Half is carried by free paths of over 4.3 nm, in modes that hold 0.58% of the heat capacity. Half is carried by phonons that are faster than 2.5 km/s, and half by those that live longer than 1.8 ps. These medians follow whichever modes still carry the heat, so more scattering can raise them.", "By frequency, in steps of 50 cm⁻¹ from zero, the shares of the heat are 45, 42, 2, 1, 1, 2, 2 and 2%, with 3% above 400. By branch, counted from the lowest at each wavevector, the first 6 carry 20, 35, 33, 1, 0 and 1%, and the other 39 together 10%.", "These are the 8 modes with the largest shares of the heat on this mesh of 441 wavevectors, each with its number of equivalent wavevectors, its frequency, speed and lifetime, and their joint share: branch 3 at q = (1/7, 0, 0), ×6, 48 cm⁻¹, 4.3 km/s, 4.1 ps, 13.5%; branch 2 at q = (1/7, 0, 0), ×6, 29 cm⁻¹, 2.7 km/s, 4.1 ps, 5.3%; branch 2 at q = (1/7, 0, 1/9), ×6, 36 cm⁻¹, 2.7 km/s, 5.0 ps, 5.2%; branch 3 at q = (1/7, 0, 1/9), ×6, 56 cm⁻¹, 3.8 km/s, 2.2 ps, 4.6%; branch 2 at q = (0, 1/7, 1/9), ×6, 35 cm⁻¹, 2.6 km/s, 4.0 ps, 3.9%; branch 3 at q = (0, 0, 1/9), ×2, 35 cm⁻¹, 4.0 km/s, 4.0 ps, 3.1%; branch 1 at q = (0, 1/7, 1/9), ×6, 35 cm⁻¹, 2.6 km/s, 2.4 ps, 2.3%; branch 1 at q = (1/7, 0, 0), ×6, 24 cm⁻¹, 2.5 km/s, 1.8 ps, 1.9%. The modes nearest Γ also stand for the longer waves that the mesh misses, so their shares, and those of the lowest frequencies, depend on the mesh. The four-phonon rates are sampled at random, so the lifetime and share of a mode that is scattered mostly that way can be far off.", "It would be 34% higher without four-phonon scattering, the same with one isotope of each element, and the same by relaxation times. Tunnelling between modes gives 71% of it, or 1.4 W/(m K), which is left out of the shares of the heat above. Our own correction for the longest sound waves, which phono3py's mesh samples poorly, gives 6% of the conductivity. In grains of 100 nm, whose walls scatter every phonon, it is 1.90 W/(m K), or 98% as much. That includes 1.4 W/(m K) of tunnelling, which was calculated again with the walls' scattering added to the modes' widths. Of the heat in those grains, tunnelling aside, half is carried below 55 cm⁻¹ and nine tenths below 259, and the lowest three branches carry 87%. Tunnelling isn't calculated again for the mean values without four-phonon scattering and with one isotope of each element, but is held at 1.4 W/(m K).", "By the fitted force constants, the lowest optical mode at Γ is 189 cm⁻¹, with 95% of its kinetic energy on O; and the lowest mode of the waves that double the cell, at A, is 61 cm⁻¹, moving the atoms mostly perpendicular to c, with 66% of its kinetic energy on Pt and 30% on O. A mode can be low because its atoms are heavy, so these shares needn't show which atom is held most loosely.", "At 600 K its phonons are strongly damped. Heat then also shifts their frequencies, which is left out, and can change the value by a third or more. The widths and the four-phonon share may be too high, and the conductivity too low, since the crystal has stiff bonds, with phonons up to 3637 cm⁻¹, and where such bonds swing, as in a molecular ion, this method can overstate four-phonon scattering. Hydrogen's zero-point motion is large, and its effect on the force constants is left out. In our test, r²SCAN gave LiH 1.5 times its measured conductivity, and NaH 3 times a pressed pellet's.", "A separate calculation of its harmonic spectrum, by frozen waves, found no imaginary mode at its own wavevectors."]}, "run_times": {"this_property": ["Drawing of randomly displaced supercells: 2 s on 4 vCPUs (AMD EPYC).", "r²SCAN+rVV10 single point, 80 runs: from 5 s (75 atoms, 2×2×2 k-mesh) to 11 s (75 atoms, 12 k-points) on 16 vCPUs (AMD EPYC), summing to 9.4 min.", "r²SCAN+rVV10 single point, 16 runs (45 atoms): from 9 s (9 k-points) to 12 s (12 k-points) on 4 vCPUs (AMD EPYC), summing to 2.8 min.", "r²SCAN DFPT permittivity and Born charges with their ground state (15 atoms, 96 k-points, further k-points of its own for the field's response): 12 s on 16 vCPUs (AMD EPYC).", "phono3py and FourPhonon, phonon Boltzmann transport with three-phonon scattering and randomly sampled four-phonon processes, after a fit of force constants to given forces (15 atoms, 441 three-phonon q-points): 4.3 min on 16 vCPUs (AMD EPYC).", "Together these used 3.9 vCPU-hours."]}}